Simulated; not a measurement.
{"formula": "Ba2AmSbO6", "space_group": "R-3", "property": "effective masses", "method": {"name": "r²SCAN without spin–orbit coupling or phonons, as the bare bands' conductivity masses, averaged over each edge's carriers at 300 K", "program": "The DFT code and BoltzTraP2 26.3.1"}, "notes": ["A carrier's mass is the harmonic mean over directions.", "The distance to the next band is the least at one k-point, among the states within 0.1 eV of the edge.", "A density-of-states mass is that of one band with both spins which would hold as many carriers.", "The moments are held in their order, which a real crystal may have lost at 300 K. Another order, even of nearly the same energy, can halve or double a heavy mass.", "In reality an actinide's 5f bands are much changed by spin–orbit coupling and by correlation, which are left out, so the figures for any edge that is made of them are only a rough guide.", "Coordinates of k are in the reciprocal axes of the conventional cell.", "The remaining notes are on the crystal's structure and ground state.", "Nearly all the compounds of Am from which the hull is built are copies of like elements' compounds, so a missing competing phase is likelier than usual.", "A partly filled 5f shell has several states in r²SCAN, and a calculation can end in one that is up to 0.1 eV per atom above the lowest, with another gap and another ranking of the magnetic orders. In our tests against measurement, r²SCAN bound trivalent americium too weakly, by about 0.8 eV for each Am atom, and tetravalent by 0.4. So it can make americium divalent where it really isn't.", "The ground state's moments on americium are the spins alone, without the orbital moments that spin–orbit coupling brings. In trivalent americium, the usual kind, the orbital moment cancels the spin, so americium may really have no moment.", "r²SCAN puts the filled 5f levels of americium too high and the empty ones too low, so the real gap may be much wider than r²SCAN's, as it was by 1.5 to 2 eV in our tests of three dioxides.", "The ground state's two gaps alone don't show whether spin–orbit coupling has inverted the bands.", "With spin–orbit coupling a gap in r²SCAN is usually too narrow, unless the bands are inverted, so it needn't be nearer the real one than the gap without.", "r²SCAN can choose the wrong magnetic order, or give one to a crystal that really has none."], "caution": "Some of these results are doubtful; see the notes after them.", "structure": {"cell": {"a": 6.087, "c": 14.668}, "sites": [["Ba", "6c", 0, 0, 0.2513], ["Am", "3a", 0, 0, 0], ["Sb", "3b", 0, 0, 0.5], ["O", "18f", 0.0266, 0.4715, 0.245]], "relaxed_in": "r²SCAN", "starting_structure": "a guess, made by putting other elements into another crystal's structure, with its cell estimated from like compounds, by learned potentials and a fit to DFT's volumes"}, "values": {"electron_mass_mₑ": 3.1, "electron_masses_by_direction_mₑ": {"in the ab plane": 3.4, "along c": 2.6}, "electron_density_of_states_mass_mₑ": 2.2, "effective_density_of_conduction_states_at_300_K_per_cm3": 8e+19, "conduction_bottom_at": "zone-boundary point k = (0, 0, 1.5)", "distance_to_the_next_conduction_band_of_its_spin_eV": 2.69, "distance_to_the_conduction_bottom_of_the_other_spin_eV": 1.86, "hole_mass_mₑ": 3.2, "hole_masses_by_direction_mₑ": {"in the ab plane": 2.9, "along c": 4.0}, "hole_density_of_states_mass_mₑ": 4.9, "effective_density_of_valence_states_at_300_K_per_cm3": 2.7e+20, "valence_top_at": "zone-boundary point k = (0.5, 0, 0.5)", "distance_to_the_next_valence_band_of_its_spin_eV": 0.0, "distance_to_the_valence_top_of_the_other_spin_eV": 2.5}, "ground_state": {"method": "r²SCAN", "program": "dft", "energy_above_hull_meV_per_atom": 0, "magnetic_order": "ferromagnetic"}, "notes_on_the_results": {"notes": ["Spin–orbit coupling, which is left out, takes much of r²SCAN's gap, so the real masses may be far from these, and even several times lighter.", "The gap of these bands, 0.28 eV, is well under HSE06's, 2.71, so their edges may be other states than the real ones, or have other shapes."], "on_the_method": {"known_error": "We have no test on magnets or on bands as narrow as its electrons' and holes', whose masses depend strongly on the functional, and whose real carriers often hop as small polarons."}}, "run_times": {"this_property": ["r²SCAN single point with band energies, 5 runs (10 atoms, 8×8×8 k-mesh, spin-polarised): from 14 s (bands at 60 k-points) to 71 s (bands at 320 k-points) on 16 vCPUs, summing to 3.6 min.", "BoltzTraP2, band interpolation and Boltzmann transport (10 atoms, 3 bands, 504 irreducible k-points): 10 s on 4 vCPUs (AMD EPYC).", "Together these used 58 vCPU-minutes."]}}